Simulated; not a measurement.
{"formula": "SrYGa", "space_group": "Pnma", "property": "relaxed structure and formation energy", "method": {"name": "r²SCAN", "program": "dft", "known_error": "On alloys and other crystals with few anions or none in our tests, it missed measured formation enthalpies by 0.05 eV per atom and volumes by 1.5% on average. Its competing phases and elements may have used any of our builds. Put on one zero, their energies agreed within 0.13 meV per atom in nine of ten, but about one magnetic run in fifty ended in another state."}, "notes": ["A learned potential took the relaxation's first steps, and DFT finished it. No distortion of lower symmetry was looked for, except any that an order of spins or orbitals brings, so the crystal may be unstable against one.", "The hull is built from a list of measured and predicted phases of these elements, in the same method. Most of those were relaxed by a learned potential and then loosely by DFT, which in a few left the potential's cell as it was.", "In our tests the cohesive energies of 22 transition metals missed by 0.4 eV per atom on average, and a compound carries its elements' errors in proportion.", "Our list of phases has no other structure of this formula, so none was compared.", "In an intermetallic compound, boride, carbide or silicide of a transition metal, the gap in r²SCAN can be too wide as well as too narrow."], "caution": "Some of these results are doubtful; see the notes after them.", "values": {"formation_energy_eV_per_atom": -0.438, "energy_above_hull_meV_per_atom": 72, "cohesive_energy_eV_per_atom": 3.36, "band_gap_eV": 0.14, "gap_is_direct": true, "least_direct_gap_eV": 0.14, "density_g_per_cm3": 4.45, "volume_Å3_per_atom": 30.66, "magnetic_order": "none", "dimensions_of_bonding": 3, "is_polar": false, "nearest_neighbours_Å": {"Y–Ga": 2.96, "Sr–Ga": 3.26}, "neighbours": {"Sr": "5 Ga (1 at 3.26, 2 at 3.56 and 2 at 3.74 Å), 6 Y at 3.57 to 3.86 Å and 2 Sr at 3.98 Å", "Y": "4 Ga (1 at 2.96, 1 at 3.00 and 2 at 3.04 Å), 6 Sr at 3.57 to 3.86 Å and 2 Y at 3.85 Å", "Ga": "4 Y (1 at 2.96, 1 at 3.00 and 2 at 3.04 Å) and 5 Sr (1 at 3.26, 2 at 3.56 and 2 at 3.74 Å)"}, "lowest_mixture_of_other_formulas": [{"formula": "YGa", "space_group": "Cmcm", "share_of_atoms": 0.667, "formation_energy_eV_per_atom": -0.764, "structure_is_from": "the Materials Project"}, {"formula": "Sr", "share_of_atoms": 0.333}], "energy_above_that_mixture_meV_per_atom": 72}, "structure": {"cell": {"a": 8.365, "b": 5.102, "c": 8.621}, "sites": [["Sr", "4c", 0.0231, 0.25, 0.1761], ["Y", "4c", 0.1483, 0.25, 0.5859], ["Ga", "4c", 0.294, 0.25, 0.9035]], "relaxed_in": "r²SCAN", "before_relaxation": {"source": "a calculated one from the Alexandria database", "space_group": "Pnma", "cell": {"a": 8.343, "b": 5.084, "c": 8.763}, "sites": [["Sr", "4c", 0.0219, 0.25, 0.1755], ["Y", "4c", 0.1472, 0.25, 0.582], ["Ga", "4c", 0.2906, 0.25, 0.8994]]}}, "notes_on_the_results": {"notes": ["With a gap as narrow as this crystal's, r²SCAN can put the wrong valley lowest, as it does in Ge.", "The formation energy is relative to fcc Sr (ferromagnetic in r²SCAN, unlike the real metal; the moments lower that metal by about 8 meV per Sr atom), hcp Y (ferromagnetic in r²SCAN, unlike the real metal; the moments lower that metal by about 40 meV per Y atom) and α-Ga.", "No moments survive from a start with parallel spins.", "The band gap is direct, at a point near k = (0.08, 0, 0). Here k is in the reciprocal axes of the conventional cell."]}, "run_times": {"relaxation_and_ground_state": ["The learned potential PET-MAD, first guess at the structure, which DFT may not use (12 atoms): 11 s on 4 vCPUs (AMD EPYC).", "r²SCAN single point, 5 runs (12 atoms): from 11 s (45 k-points, light settings) to 38 s (24 k-points, spin-polarised) on 4 vCPUs (Intel Xeon), summing to 1.9 min.", "r²SCAN relaxation (12 atoms, 108 k-points, 5 steps): 15 s on 16 vCPUs (Intel Xeon).", "r²SCAN single point with band energies (12 atoms, 60 k-points, bands at 87 k-points): 13 s on 16 vCPUs (Intel Xeon).", "r²SCAN single point with band energies, 2 runs (12 atoms, 60 k-points): 16 s (bands at 7 k-points) and 24 s (bands at 9 k-points) on 4 vCPUs (Intel Xeon).", "Together these used 19 vCPU-minutes."]}}